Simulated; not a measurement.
{"formula": "NaAgGa2Cl8", "space_group": "P-3", "property": "spin–orbit splittings at the band edges", "method": {"name": "r²SCAN with spin–orbit coupling", "program": "dft", "known_error": "In our tests on 11 semiconductors with no atom heavier than tellurium, r²SCAN's split-off energies were typically 5% under the measured ones (in Carrier and Wei, arXiv:cond-mat/0403409), while its gaps are usually too narrow, and its spin splittings have had only one test against measurement (Sakano et al., arXiv:1205.3005)."}, "notes": ["The bands, and so the gap, were made self-consistent with spin–orbit coupling, with no atom moved.", "The crystal has an inversion, which with time reversal keeps every level twofold, so no band's spins are split.", "The remaining notes are on the crystal's structure and ground state.", "r²SCAN+rVV10 puts Cu's and Ag's filled d levels too high, so such a compound's gap is typically 1 to 2 eV too narrow, and can close."], "values": {"r²SCAN_gap_without_the_coupling_eV": 3.5, "r²SCAN_gap_with_the_coupling_eV": 3.48, "valence_top_at": "M", "conduction_bottom_at": "Γ", "valence_spin_splitting_meV": 0, "valence_spin_splitting_coefficient_α_eV_Å": 0, "conduction_spin_splitting_meV": 0, "conduction_spin_splitting_coefficient_α_eV_Å": 0}, "structure": {"cell": {"a": 6.263, "c": 9.139}, "sites": [["Na", "1a", 0, 0, 0], ["Ag", "1b", 0, 0, 0.5], ["Ga", "2d", "1/3", "2/3", 0.2413], ["Cl", "2d", "1/3", "2/3", 0.003], ["Cl", "6g", -0.0006, 0.3349, 0.3128]], "relaxed_in": "r²SCAN+rVV10", "starting_structure": "a calculated one from the Alexandria database"}, "ground_state": {"method": "r²SCAN+rVV10", "program": "dft", "energy_above_hull_meV_per_atom": 50, "magnetic_order": "none"}, "notes_on_the_results": {"notes": ["Without the coupling, neither edge is a threefold level that lies clear of the other bands, so no split-off energy is given."]}, "run_times": {"this_property": ["r²SCAN single point, 2 runs (12 atoms): 4 s (36 k-points) and 7 s (150 k-points) on 4 vCPUs (AMD EPYC).", "r²SCAN single point with band energies, 2 runs (12 atoms, 36 k-points): 4 s (bands at 10 k-points) and 7 s (bands at 39 k-points) on 4 vCPUs (AMD EPYC).", "r²SCAN+SOC single point with band energies (12 atoms, 36 k-points, with a search for the band edges over many further k-points): 42 s on 16 vCPUs (Intel Xeon).", "Together these used 13 vCPU-minutes."]}}